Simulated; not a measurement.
{"formula": "RbCdPO4", "space_group": "P2_1/m", "property": "orbital make-up of the electronic states", "method": {"name": "r²SCAN, with Löwdin's projections of the states", "program": "our DFT code", "known_error": "In our tests on 61 crystals, our DFT code and VASP agreed within 0.05 eV on a centre and 1 point on a share nine times in ten, but another choice of orbitals often changes a share by 10 to 60% of itself, and typically moves a centre by 0.1 eV, or by 0.3 for an early metal's d and 0.7 for a metal's p."}, "notes": ["Our DFT code projects the states on free atoms' orbitals, made orthogonal by Löwdin's method, and our own script averages over energy, so counts and shares are approximate.", "A shell's centre is the mean energy of the middle 80% of its filled states, over all its element's atoms, and its marks are the means around their 10% and 90% points. Its count includes its share of the bonds, so a formally empty shell has one too.", "What a shell has below the lowest energy that is counted, as in the 2s bands of N, O and F, is left out, so its count can be short.", "In our tests against measurement (in arXiv:1505.05245 and arXiv:2007.11150), r²SCAN put the d states of Zn and Cd 1.6 to 3.2 eV too high.", "Energies are from the valence-band top, and states are counted down to −12 eV, or −17 for Rb 4p and Cd 4d. A shell may have gaps between its marks, so its centre is a mean and needn't be a level. Weight in a distant band can pull a mark far out, and the centre too.", "The shares of the highest filled and the lowest empty state are means over any states that are degenerate with them. Those within 0.3 eV can differ, since a flatter band nearby can outweigh that state.", "These states are calculated without spin–orbit coupling, which would split Rb 4p.", "The remaining notes are on the crystal's structure and ground state.", "The gap in r²SCAN is typically 20 to 30% too narrow, by our tests."], "caution": "Some of these results are doubtful; see the notes after them.", "values": {"filled_shells": {"Rb 4p": {"electrons_per_atom": 6.0, "centre_eV": -8.76, "lower_mark_eV": -8.9, "upper_mark_eV": -8.3}, "Cd 4d": {"electrons_per_atom": 10.0, "centre_eV": -6.3, "lower_mark_eV": -6.8, "upper_mark_eV": -4.6}, "P 3p": {"electrons_per_atom": 1.1, "centre_eV": -4.55, "lower_mark_eV": -6.5, "upper_mark_eV": -3.0}, "O 2p": {"electrons_per_atom": 5.1, "centre_eV": -2.37, "lower_mark_eV": -5.8, "upper_mark_eV": -0.3}}, "shares_within_0.3_eV_of_the_valence_band_top_percent": {"O 2p": 94, "Cd 4d": 4, "the rest": 1}, "shares_within_0.3_eV_of_the_conduction_band_bottom_percent": {"O 2p": 8, "P 3p": 1, "the rest": 92}, "shares_of_the_highest_filled_state_percent": {"O 2p": 94, "Cd 4d": 5, "the rest": 1}, "shares_of_the_lowest_empty_state_percent": {"O 2p": 5, "the rest": 94}}, "structure": {"cell": {"a": 5.472, "b": 5.72, "c": 7.348, "beta": 107.5}, "sites": [["Rb", "2e", 0.1961, 0.25, 0.4342], ["Cd", "2e", 0.289, 0.25, 0.9664], ["P", "2e", 0.7377, 0.25, 0.8423], ["O", "2e", 0.9025, 0.25, 0.7053], ["O", "2e", 0.9149, 0.25, 0.0489], ["O", "4f", 0.4467, 0.5348, 0.1909]], "relaxed_in": "r²SCAN", "starting_structure": "a calculated one from the Alexandria database"}, "ground_state": {"method": "r²SCAN", "program": "our DFT code", "energy_above_hull_meV_per_atom": 0, "magnetic_order": "none"}, "notes_on_the_results": {"notes": ["The highest energy at which Rb 4p holds most of the states is −8.51 eV, and the next band begins 1.00 eV above that.", "The rest of the states lies in shells that aren't named, such as most elements' outer s, or in no orbital, as between the atoms. At the conduction-band bottom it is so large that the named shells are a poor description. Most metals' empty p shells aren't projected on, so their neighbours' counts and shares take in part of that weight."]}, "run_times": {"this_property": ["Our DFT code, r²SCAN single point with density of states (14 atoms, 100 k-points, 880-point k-mesh for the density of states): 27 s on 16 vCPUs (Intel Xeon)."]}}